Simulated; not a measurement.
{"formula": "Tl2NiCo3F12", "space_group": "C2/m", "property": "refractive index and optical absorption", "method": {"name": "r²SCAN+U by independent particles, moved to HSE06's gap, without excitons, local fields, phonons or spin–orbit coupling", "program": "dft", "known_error": "We have no test on magnets, and in our tests on 54 other crystals with direct gaps over 1.2 eV, it missed the refractive index measured below the gap by 3% on average."}, "notes": ["In a magnet one shift for all transitions is crude, and those within an ion's own shell, which colour many such crystals, are missing. If p, d or f levels of Tl form a band edge, spin–orbit coupling mixes them, which can brighten a weak or forbidden transition, though not one that parity forbids, and can shrink the spread between polarisations.", "The onsets share the error of HSE06's gap. In our tests on 44 magnetic insulators of 3d metals, HSE06 missed the measured gap, mostly an edge of absorption, by 0.7 eV on average, and was usually too wide.", "Coordinates of k are in the reciprocal axes of the conventional cell.", "The remaining notes are on the crystal's structure and ground state.", "In our tests on five chlorides and bromides, the gap in r²SCAN with a U was up to 1.5 eV too narrow. We have tested no fluoride, whose gap may be several eV too narrow.", "r²SCAN+U can choose the wrong magnetic order, or give one to a crystal that really has none.", "With a U, an order of the d orbitals can distort a crystal far more than it really does."], "values": {"refractive_index_at_long_wavelengths": 1.71, "electronic_permittivity": 2.92, "refractive_index_at_589_nm": 1.8, "refractive_index_at_589_nm_by_polarisation": {"along b": 1.74, "at 17° from a": 1.75, "at 52° from c": 1.9}, "birefringence_at_long_wavelengths": 0.093, "birefringence_at_589_nm": 0.161, "abbe_number": null, "onset_of_direct_absorption_at_1_per_μm_eV": 2.42, "onset_above_band_gap_eV": 0.78, "onset_of_direct_absorption_at_10_per_μm_eV": 3.39, "direct_absorption_at_589_nm_per_μm": 0, "efficiency_of_an_ideal_solar_cell_0.5_μm_thick_by_direct_absorption_percent": 8.6}, "structure": {"cell": {"a": 12.569, "b": 7.296, "c": 7.238, "beta": 125.04}, "sites": [["Tl", "4i", 0.3395, 0, 0.6454], ["Ni", "2a", 0, 0, 0], ["Co", "2c", 0, 0, 0.5], ["Co", "4e", 0.25, 0.25, 0], ["F", "4i", 0.0776, 0, 0.3277], ["F", "4i", 0.3193, 0, 0.0644], ["F", "8j", 0.1256, 0.1987, 0.0655], ["F", "8j", 0.1357, 0.194, 0.6924]], "relaxed_in": "r²SCAN+U (U = 2.4 eV on Ni and 2.3 eV on Co)", "starting_structure": "a calculated one from the Alexandria database"}, "ground_state": {"method": "r²SCAN+U", "program": "dft", "energy_above_hull_meV_per_atom": 55, "magnetic_order": "ferrimagnetic"}, "notes_on_the_results": {"notes": ["Every transition is moved up by 1.18 eV, which makes the least direct gap 2.38 eV, as in HSE06. The band gap in HSE06 is 1.64 eV, and without a phonon or the flip of a spin nothing is absorbed between the two.", "The transition across r²SCAN+U's least direct gap, at the zone-boundary point k = (1, 0, 0), is weak: its Kane energy 2|p|²/m is 0.04 eV, as a mean over polarisations. No transition at that point up to 3.0 eV higher has a mean Kane energy of 1 eV.", "Some polarisation reaches 1 per μm at 2.39 eV, and at 2.71 eV all of them do, a spread of 0.32 eV. The first polarisation lies nearly perpendicular to the ab plane and the last at 22° from a, 73° apart.", "Up to 9 eV, the mean ε₂, smoothed by 0.1 eV, has peaks of 1.0 at 3.4 eV, 0.91 at 4.5 eV and 0.93 at 5.2 eV.", "The mean index rises by 0.1201 from 656 to 486 nm, for an Abbe number of 6.7, which doesn't count, since the crystal absorbs at or near those wavelengths.", "Sunlight (AM1.5G) offers 24.5 mA/cm² above the band gap of 1.64 eV, of which a film 500 nm thick on a mirror, with no reflection at its front, absorbs 7.2 by direct transitions. With only the radiative loss of a perfect absorber with that gap, a film's efficiency would be 8.6%.", "The remaining notes are on the crystal's structure and ground state.", "The crystal's relaxation began in space group R-3m with 18 atoms in the primitive cell, and didn't keep that symmetry."]}, "run_times": {"this_property": ["HSE06 single point with band energies (18 atoms, 3×3×3 k-mesh, bands at 5 k-points, spin-polarised): 2.0 min on 16 vCPUs (Intel Xeon).", "r²SCAN+U single point with independent-particle optics (18 atoms, 5×5×5 k-mesh, 168 bands, k·p interpolation between the k-points, spin-polarised): 72 s on 16 vCPUs (Intel Xeon).", "r²SCAN+U single point with independent-particle optics (18 atoms, 5×5×5 k-mesh, 1 k-point for the optics, 44 empty bands, spin-polarised): 81 s on 16 vCPUs (Intel Xeon).", "Together these used 72 vCPU-minutes."]}}